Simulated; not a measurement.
{"formula": "CuInO2", "space_group": "P6_3/mmc", "property": "quasiparticle band gap", "method": {"name": "G₀W₀ from r²SCAN with the DFT code's correction for the incomplete basis, without phonons or spin–orbit coupling, but for the values that name the coupling", "program": "The DFT code, with the basis correction from", "known_error": "In our tests on 40 compounds of Cu, G₀W₀ from r²SCAN with the basis correction and the self-energy's diagonal alone missed 26 measured band gaps by 0.3 eV on average (by 14% in the median) and by 0.8 at worst, and was too wide in 6 and too narrow in 20. It lay from 0.19 eV below to 0.78 eV above the 14 measured optical gaps, which excitons can lower, and differed from them by 7% in the median. Spin–orbit coupling was included in those tests."}, "notes": ["For the gap with spin–orbit coupling, each band edge is moved as the coupling moves it in r²SCAN.", "Excitons absorb light below this gap: by some tens of meV in a covalent semiconductor, by up to several tenths of an eV in an oxide, and by 1 to 4 eV where molecular ions or separate groups, such as NO₂⁻ or VO₄³⁻, hold them.", "The remaining notes are on the crystal's structure and ground state.", "r²SCAN binds monovalent Cu in oxides too weakly against divalent Cu and the metal, by about 0.1 eV for each Cu atom in our test against measurement. So it makes Cu₂O unstable against CuO and Cu, though the real one is stable."], "structure": {"cell": {"a": 3.307, "c": 11.545}, "sites": [["Cu", "2c", "1/3", "2/3", 0.25], ["In", "2a", 0, 0, 0], ["O", "4f", "1/3", "2/3", 0.0916]], "relaxed_in": "r²SCAN", "starting_structure": "a calculated one from the Open Quantum Materials Database"}, "values": {"band_gap_eV": 1.78, "gap_type": "indirect", "valence_top_at": "H", "conduction_bottom_at": "Γ", "least_direct_gap_eV": 2.57, "least_direct_gap_at": "Γ", "numerical_error_eV": 0.26, "quasiparticle_weight_at_valence_top": 0.68, "quasiparticle_weight_at_conduction_bottom": 0.76, "gap_between_the_same_states_in_r²SCAN_eV": 0.67, "gap_between_the_same_states_with_bare_exchange_eV": 9.5, "band_gap_with_spin_orbit_eV": 1.77, "least_direct_gap_with_spin_orbit_eV": 2.52}, "ground_state": {"method": "r²SCAN", "program": "dft", "energy_above_hull_meV_per_atom": 21, "band_gap_eV": 0.67, "magnetic_order": "none"}, "notes_on_the_results": {"notes": ["On 192 k-points, with the screening and the empty bands cut off at 100 eV, G₀W₀'s gap is an unconverged 1.60 eV between the final edge states. Extrapolating the mesh, from 72 and 192 points, changes that by −0.01 eV. The DFT code's own correction for the incomplete basis, taken from two further runs on that finer mesh, one without it and one with it and with the program's own choice of bands and screening cutoff, changes it by +0.18 eV. An edge lies between the mesh's points, where the correction is interpolated. The numerical error is about ±0.26 eV, mostly from the basis. The basis's share of that error isn't measured for this crystal, but is taken as 40% of the correction, and at least 0.25 eV.", "G₀W₀ more than doubles r²SCAN's gap, so it depends more than usual on that start. In our tests on 14 such crystals (with an extrapolated basis), a start from HSE06 gave 0.1 to 1.3 eV more, with a median of 0.45.", "The compact d levels of Cu converge very slowly with the basis in GW, so where they form a band edge, the gap rests on the DFT code's correction for that basis, and may be off by a few tenths of an eV.", "Spin–orbit coupling changes r²SCAN's gap by under 0.02 eV.", "As is usual, this G₀W₀ takes only the self-energy's diagonal, and linearises the quasiparticle equation. The weights Z are from the runs without the basis correction.", "The DFT code gives the quasiparticle levels and their correction for the basis, and our own scripts extrapolate them in k-points and interpolate them onto a denser mesh of k-points."]}, "run_times": {"this_property": ["G₀W₀@r²SCAN quasiparticle energies with their ground state (8 atoms, 72 k-points, 292 bands, 100 eV screening cutoff): 24 s on 4 vCPUs (AMD EPYC).", "G₀W₀@r²SCAN quasiparticle energies with their ground state (8 atoms, 192 k-points, 292 bands, 100 eV screening cutoff): 20 s on 16 vCPUs (AMD EPYC).", "r²SCAN single point with band energies (8 atoms, 300 k-points, bands at 20 k-points): 5 s on 4 vCPUs (AMD EPYC).", "G₀W₀@r²SCAN quasiparticle energies without the basis correction, with their ground state (8 atoms, 192 k-points, 292 bands, 100 eV screening cutoff): 67 s on 4 vCPUs (Intel Xeon).", "G₀W₀@r²SCAN quasiparticle energies with the basis correction, with their ground state (8 atoms, 192 k-points, 205 bands, 100 eV screening cutoff): 1.8 min on 4 vCPUs (Intel Xeon).", "r²SCAN+SOC single point with band energies (8 atoms, 192 k-points, with a search for the band edges over many further k-points): 10 s on 16 vCPUs (AMD EPYC).", "Together these used 22 vCPU-minutes."]}}